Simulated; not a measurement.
{"formula": "Cu2GeS3", "space_group": "Cc", "property": "sound speeds, the Debye temperature, and rough estimates of the thermal conductivity", "method": {"name": "Christoffel's equation for sound, starting from the crystal as relaxed in revPBE+D3", "program": "dft", "run_in": "revPBE+D3", "by_quantity": ["Debye temperature, longitudinal speed of sound, transverse speed of sound: revPBE+D3, from the elastic constants"], "in_general": "The elastic constants, from strained cells in the ground state's own method, give the speeds and the Debye temperature. Cahill's model gives the conductivity of a glass, and Slack's formula a rough one for the crystal, with no scattering calculated and the anharmonicity guessed from Poisson's ratio. In our test on 51 measured crystals, with r²SCAN's elastic constants, Slack's was typically off by a factor of 2.6, either way. The ground state's own program gives the stresses. Our own scripts fit the elastic constants to them, and apply the published formulas."}, "structure": {"cell": {"a": 6.361, "b": 11.107, "c": 6.386, "beta": 109.09}, "sites": [["Cu", "4a", 0, 0.0843, 0], ["Cu", "4a", 0.0042, 0.2538, 0.5], ["Ge", "4a", 0.0206, 0.4123, 0.0197], ["S", "4a", 0.378, 0.0827, 0.1331], ["S", "4a", 0.38, 0.249, 0.6276], ["S", "4a", 0.3884, 0.4149, 0.1256]], "relaxed_in": "revPBE+D3", "starting_structure": "a calculated one from the Materials Project"}, "values": {"longitudinal_sound_speed_of_a_polycrystal_in_km/s": 5.3, "shear_sound_speed_of_a_polycrystal_in_km/s": 2.67, "Debye_mean_of_the_sound_speeds_in_km/s": 2.96, "highest_sound_speed_in_any_direction_in_km/s": 5.72, "lowest_sound_speed_in_any_direction_in_km/s": 2.06, "acoustic_impedance_of_a_polycrystal_in_MRayl": 24.4, "Debye_temperature_from_the_elastic_constants_in_K": 338, "least_lattice_thermal_conductivity_at_300_K_by_Cahill's_model_in_W/(m_K)": 0.79, "lattice_thermal_conductivity_at_300_K_by_Slack's_formula_in_W/(m_K)": 2.5}, "notes_on_the_results": {"notes": ["Sound, from the elastic constants by the DFT code's revPBE+D3: in a polycrystal 5.30 km/s lengthwise and 2.67 in shear, from a bulk modulus of 85.4 GPa, a shear modulus of 33.0 GPa and a density of 4.61 g/cm³. Its acoustic impedance is 24.4 MRayl.", "The three waves' speeds in km/s are 5.58, 2.88 and 2.40 along a; 5.60, 3.14 and 2.06 along b; 5.39, 2.77 and 2.41 along c. Over all directions they range from 2.06 to 5.72.", "Debye temperature: 338 K, from a mean speed of 2.96 km/s, which is over the single crystal's directions and weights the slowest waves most.", "Cahill's model gives 0.79 W/(m K) at 300 K for the conductivity that its lattice would have as a glass, which is roughly the least that it could have.", "Slack's formula gives 2.5 W/(m K) at 300 K, for 12 atoms in the primitive cell and a Grüneisen parameter of 1.97, which is only guessed from Poisson's ratio, 0.33. No scattering of phonons was calculated."]}, "run_times": {"this_calculation": ["revPBE+D3 relaxation in a fixed cell for the elastic constants, 8 runs (12 atoms, 11×11×11 k-mesh): from 2.1 min to 5.8 min (both of those: 5 steps) on 16 vCPUs, summing to 34 min."]}}